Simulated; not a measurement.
{"formula": "V(CN2)F", "space_group": "Cmcm", "property": "altermagnetism and spin splitting", "method": {"name": "r²SCAN+rVV10", "program": "dft", "known_error": "Its classing of a given order agreed with a second analysis for all 137 antiferromagnets in our tests, so it is as sure as the calculated order and structure."}, "notes": ["The remaining notes are on the crystal's structure and ground state.", "Without a U, the gap in r²SCAN+rVV10 of a compound with moments on an open d shell can be several times too narrow.", "r²SCAN+rVV10 can choose the wrong magnetic order, or give one to a crystal that really has none."], "values": {"is_altermagnet": false, "largest_spin_moment_within_a_sphere_μB": 1.5}, "structure": {"cell": {"a": 2.829, "b": 9.47, "c": 7.935}, "sites": [["V", "4c", 0, 0.3112, 0.25], ["C", "4a", 0, 0, 0], ["N", "8f", 0, 0.1067, 0.5856], ["F", "4c", 0, 0.6612, 0.25]], "relaxed_in": "r²SCAN+rVV10", "starting_structure": "a calculated one from the Alexandria database"}, "ground_state": {"method": "r²SCAN+rVV10", "program": "dft", "energy_above_hull_meV_per_atom": 245, "magnetic_order": "antiferromagnetic"}, "notes_on_the_results": {"notes": ["In the calculated order, spins are opposed in all of the V–V pairs at 2.83 Å. The real crystal's pattern can be another.", "It isn't an altermagnet, since a translation takes one spin's atoms to the other's, which makes the two spins' bands the same at every k-point. None of the orders that were searched is one."]}}